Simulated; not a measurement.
{"formula": "Y4Ga2O", "space_group": "I4/mmm", "property": "plasma frequency and Fermi velocity", "method": {"name": "r²SCAN", "program": "The DFT code and BoltzTraP2 26.3.1", "known_error": "In our tests on 28 metals, its plasma frequencies missed the measured ones by 13% in the median and were mostly too high, most of all in the magnets Fe and FeSn, at 1.7 and 2.6 times the measured."}, "notes": ["BoltzTraP2 interpolated the bands from 302 irreducible k-points. The sums over the Fermi surface are at 300 K, without spin–orbit coupling. The plasma frequency is Drude's, unscreened. All electrons are taken to have one mean free path λ, which isn't calculated. Correlations that make electrons heavier are left out."], "structure": {"cell": {"a": 4.533, "c": 15.716}, "sites": [["Y", "4c", 0, 0.5, 0], ["Y", "4e", 0, 0, 0.1748], ["Ga", "4e", 0, 0, 0.3645], ["O", "2a", 0, 0, 0]], "relaxed_in": "r²SCAN", "starting_structure": "a calculated one from the Alexandria database"}, "values": {"plasma_frequency_eV": 1.61, "rms_fermi_velocity_1e5_m_per_s": 3.15, "resistivity_times_mean_free_path_1e-16_ohm_m2": 66.7, "lowest_plasma_frequency_eV": 1.45, "highest_plasma_frequency_eV": 1.89, "resistivity_times_mean_free_path_along_best_axis_1e-16_ohm_m2": 54.2, "resistivity_times_mean_free_path_along_worst_axis_1e-16_ohm_m2": 75.4}, "ground_state": {"method": "r²SCAN", "program": "dft", "energy_above_hull_meV_per_atom": 69, "magnetic_order": "none"}, "notes_on_the_results": {"notes": ["The plasma frequency is 1.45 eV in the ab plane and 1.89 along c, with a root mean square of 1.61. On their own k-mesh, these sums have 0.23 states per eV and atom at the Fermi level.", "The resistivity times λ is 75.4 × 10⁻¹⁶ Ω m² in the ab plane and 54.2 along c, with a harmonic mean of 66.7."]}, "run_times": {"this_property": ["r²SCAN single point with band energies, 2 runs (7 atoms, 288 k-points): 10 s (bands at 60 k-points) and 16 s (bands at 117 k-points) on 4 vCPUs (AMD EPYC).", "r²SCAN single point with band energies, 3 runs (7 atoms, 288 k-points): from 8 s (bands at 302 k-points) to 9 s (bands at 320 k-points) on 16 vCPUs (AMD EPYC), summing to 25 s.", "BoltzTraP2, band interpolation and Boltzmann transport, 3 runs (7 atoms, 4 bands): from 3 s (60 irreducible k-points) to 4 s (302 irreducible k-points) on 4 vCPUs (AMD EPYC), summing to 11 s.", "Together these used 9.1 vCPU-minutes."]}}